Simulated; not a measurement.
{"molecule": "GeCl2(OH)", "what": "The cross section and rate for the ionisation of dichloro(hydroxo)germanium by electrons, with its polarisability, in the gas", "formula": "HCl2GeO", "ligands": {"OH": "hydroxo"}, "about": "Each species is calculated as one molecule in vacuum, in its lowest form found. Molecules are chosen to fill series, and some have never been made.", "series": ["The ions of MCl2(OH), in the gas", "The ions of Ge(OH)X2, in the gas", "The ions of GeCl2X, in the gas", "The ions of GeClₙ(OH), in the gas", "The ions of GeCl₃₋ₙ(OH)ₙ, in the gas", "The ions of GeCl2(OH)ₙ, in the gas"], "method": {"structure": "The lowest form found of the neutral, a doublet, from starts that the learned potential OrbMol-v2 proposed. It was relaxed in ωB97X-D3(BJ), in PySCF.", "cross_section": "The binary-encounter-Bethe (BEB) model of Kim and Rudd (Phys. Rev. A 50, 3954), a formula with no fitted constant, on the binding and kinetic energies of Hartree–Fock orbitals from PySCF 2.15.1. Those are in def2-TZVP. The level with the largest share (93%) of the orbital that ωB97X-D3(BJ)'s ion lacks is moved to ωB97M-V's vertical ionisation energy, as is any that lies above that, and the others keep Hartree–Fock's energies, which are often too deep. The rates depend strongly on those levels, so they're rougher than the peak. It's the total over all the ions that a collision gives, but leaves out excitation followed by autoionisation. Orbitals of like energies are listed together. Atoms beyond Ne have that basis uncontracted, and SBKJC core potentials, after Huo and Kim (Chem. Phys. Lett. 319, 576). Ionisation from those cores is left out.", "on_G₀W₀'s_levels": "The same sum, on ωB97X-D3(BJ)'s orbitals in that basis, with their binding energies from PySCF's G₀W₀ (density-fitted, by analytic continuation), and with no level moved. Each estimates a band of the photoelectron spectrum, without spin–orbit coupling, though beyond about 20 eV a real band often breaks up into satellites. Levels that DFT puts deeper than 40 eV only keep DFT's energies, and are marked so. A level's make-up is Löwdin's, in the free atoms' orbitals. Each spin has levels of its own, which only roughly stand for the ion's multiplets.", "dipole_and_polarisability": "ωB97M-V without its VV10 term, in PySCF, with all electrons in x2c-TZVPPall and diffuse functions. The polarisability is the electronic part alone, from the dipole in small static fields."}, "checks_against_measurements": ["On 13 measured peak cross sections of main-group molecules (etchants, CO2 and halides of Si, Ga, Ge and Sn), BEB on Hartree–Fock's levels is off by a mean of 1.54 Å² (20.6%), and it misses the limits that were set beforehand (20% in values, 50% in their differences, and 85% of those with the right sign). Its mean signed error is -9.8%, and its largest is 3.71 Å². Its differences between related molecules are 38% off, and 10 of the 11 that are clearly not zero have the right sign. On those 13, BEB on G₀W₀'s levels is off by 22.7%, and misses the limits too. On 7 more (alcohols, oxides of nitrogen and C2H2), which are too few to judge, the two are off by 12.5% and 20.6%, or 16.1% and 19.5% with a rough value for SiMe4.", "The rates, and the cross sections away from the peak, aren't checked.", "On 240 measured photoelectron bands up to 20 eV, of 50 small closed-shell molecules with no metal (matched in order), G₀W₀ is off by a mean of 0.24 eV (1.6%) and at most 1.0 eV, which passes the limit of 3% that was set beforehand. On 58 measured first bands of closed shells, many with heavy atoms, G₀W₀ is off by a mean of 0.15 eV (1.3%) and at most 0.5 eV, which passes the limit of 3% that was set beforehand. Radicals' aren't checked.", "On 16 measured polarisabilities (of hydrides, halides, three metallocenes and OsO4), ωB97M-V is off by a mean of 0.31 Å³ (3.6%), which passes the limit of 6% that was set beforehand, as do its trends. It had no case like this one, so this counts as unchecked."], "vertical_ionisation_energy_eV": {"ωB97M-V": 9.45, "PBE0-D3(BJ)": 9.44, "r²SCAN-D4": 9.42, "B2GP-PLYP-D3(BJ)": 9.39, "CCSD(T)": 9.39}, "Hartree–Fock_orbitals_[binding_eV,kinetic_eV,electrons]": [[10.5, 24.9, 1, "moved to the ionisation energy"], [12.8, 23.9, 3], [13.1, 24.2, 1], [13.2, 27.8, 3], [13.7, 26.3, 1], [14.0, 27.5, 1], [14.6, 49.4, 1], [14.8, 31.1, 1], [15.1, 35.8, 1], [15.4, 43.6, 1], [15.9, 43.2, 1], [17.4, 37.7, 1], [18.1, 39.4, 1], [20.1, 37.1, 1], [20.8, 32.3, 1], [29.7, 14.7, 2], [30.3, 14.0, 2], [36.8, 70.7, 2], [560.3, 794.5, 2]], "BEB_cross_section_Å²": {"10 eV": 0.0475, "12 eV": 0.227, "15 eV": 1.11, "20 eV": 3.56, "30 eV": 7.0, "50 eV": 9.86, "70 eV": 10.5, "100 eV": 10.2, "200 eV": 8.05, "500 eV": 4.69, "1000 eV": 2.83}, "its_peak": {"eV": 74, "Å²": 10.5}, "BEB_rate_coefficient_for_Maxwellian_electrons_m³_per_s": {"kT = 2 eV": {"value": 1.8e-16, "with_the_methods'_highest_and_lowest_ionisation_energies": [1.8e-16, 1.9e-16]}, "kT = 3 eV": {"value": 1.7e-15, "with_the_methods'_highest_and_lowest_ionisation_energies": [1.7e-15, 1.7e-15]}, "kT = 5 eV": {"value": 1.2e-14, "with_the_methods'_highest_and_lowest_ionisation_energies": [1.2e-14, 1.2e-14]}, "kT = 10 eV": {"value": 6.9e-14, "with_the_methods'_highest_and_lowest_ionisation_energies": [6.9e-14, 6.9e-14]}}, "on_G₀W₀'s_levels": {"G₀W₀_levels_[binding_eV,kinetic_eV,electrons,make-up]": [[9.7, 27.6, 1, "34% Cl 3p, 25% Ge 4p"], [12.1, 25.4, 3, "96% Cl 3p"], [12.2, 36.1, 1, "66% Cl 3p, 32% O 2p"], [12.3, 31.7, 2, "78% Cl 3p, 22% O 2p"], [12.4, 29.0, 1, "85% Cl 3p"], [12.7, 30.1, 1, "78% Cl 3p, 20% O 2p"], [13.2, 34.9, 1, "57% Cl 3p, 31% O 2p"], [13.3, 36.0, 1, "42% O 2p, 40% Cl 3p"], [13.6, 37.6, 1, "47% Cl 3p, 39% O 2p"], [13.9, 37.0, 1, "42% O 2p, 38% Cl 3p"], [14.1, 32.3, 1, "50% Cl 3p, 30% O 2p"], [14.5, 33.4, 1, "51% Cl 3p, 30% O 2p"], [16.2, 37.6, 1, "36% O 2p, 30% Cl 3p"], [16.6, 39.3, 1, "40% O 2p, 25% Cl 3p"], [18.9, 32.3, 2, "42% O 2p, 26% Ge 4s"], [25.2, 14.8, 2, "87% Cl 3s"], [25.8, 14.3, 2, "80% Cl 3s"], [31.6, 70.5, 2, "72% O 2s"], [523.8, 793.9, 2, "100% O 1s", "DFT's"]], "BEB_cross_section_Å²": {"10 eV": 0.0265, "12 eV": 0.189, "15 eV": 1.58, "20 eV": 4.35, "30 eV": 8.14, "50 eV": 11.2, "70 eV": 11.8, "100 eV": 11.4, "200 eV": 8.91, "500 eV": 5.16, "1000 eV": 3.1}, "its_peak": {"eV": 72, "Å²": 11.8}, "BEB_rate_coefficient_for_Maxwellian_electrons_m³_per_s": {"kT = 2 eV": 2.2e-16, "kT = 3 eV": 2.1e-15, "kT = 5 eV": 1.5e-14, "kT = 10 eV": 8.1e-14}, "agreement": "Its first level, at 9.65 eV, is 2% above ωB97M-V's vertical ionisation energy. Its peak is 12% above that on Hartree–Fock's levels, and its rate at kT = 3 eV is 24% above theirs."}, "in_ωB97M-V": {"dipole_moment_D": 1.97, "mean_polarisability_Å³": 9.72}, "atoms_in_ωB97X-D3(BJ)_Å": "Ge 0.000 0.000 0.000; Cl -1.083 1.800 -0.499; Cl 0.510 0.013 2.078; O 1.543 0.030 -0.863; H 1.462 0.387 -1.755", "run_times": ["ωB97X-D3(BJ) relaxations of a neutral species, with its vibrations, and its single points in four functionals and with spin–orbit coupling, and its ions at that structure, its Hartree–Fock orbitals and its dipole in small fields, in PySCF (5 atoms): 427 s on 4 vCPUs (AMD EPYC).", "ωB97X-D3(BJ) single points of a neutral and its cation, with the neutral's Hartree–Fock orbitals and G0W0 levels, in PySCF (5 atoms): 88 s on 4 vCPUs (Intel Xeon)."]}